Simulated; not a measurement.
{"formula": "BaCe2Si2S8", "space_group": "Cc", "property": "electric field gradients and quadrupole couplings", "method": {"name": "r²SCAN+rVV10", "program": "dft", "known_error": "In our tests on 74 crystals, none a known magnet or with a U, 83 quadrupole couplings lay typically 10% from the measured ones, but small ones can be far off, and in four salts with nearly degenerate d orbitals Fe's Mössbauer splittings were mostly 1.6 to 3 times too large."}, "notes": ["The gradients are for atoms at rest. Vzz is the tensor's principal value of largest size. A coupling is the size of eQVzz/h, for the isotope's tabulated quadrupole moment Q (Stone, IAEA, INDC(NDS)-0833, 2021). A site's number counts its element's sites in the structure's order.", "Spin–orbit coupling is left out, which can move the gradients at and beside Ce. In our tests it moved some heavy elements' by next to nothing, and Bi's in Bi₂Se₃ by over half.", "The gradients are those of the magnetic state, whose order, uneven filling of the orbitals or slight distortion can give a site a gradient or an asymmetry that the structure's symmetry forbids. Where it makes a site's atoms differ, the largest is given. An NQR line leaves out the hyperfine field of that order, which would split it.", "The remaining notes are on the crystal's structure and ground state.", "r²SCAN leaves the 4f electron of trivalent Ce at the Fermi level, which can make an insulator a metal. A partly filled 4f shell has several states in r²SCAN, and a calculation can end in one that is up to 0.1 eV per atom above the lowest.", "r²SCAN+rVV10 can choose the wrong magnetic order, or give one to a crystal that really has none."], "caution": "Some of these results are doubtful; see the notes after them.", "structure": {"cell": {"a": 15.465, "b": 9.276, "c": 10.284, "beta": 118.57}, "sites": [["Ba", "4a", 0, 0.073, 0], ["Ce", "4a", 0.1742, 0.443, 0.4846], ["Ce", "4a", 0.3293, 0.0962, 0.9871], ["Si", "4a", 0.0885, 0.2698, 0.7214], ["Si", "4a", 0.2592, 0.2376, 0.2578], ["S", "4a", 0.0057, 0.4036, 0.7873], ["S", "4a", 0.0104, 0.2727, 0.4841], ["S", "4a", 0.1076, 0.0648, 0.8182], ["S", "4a", 0.1197, 0.3325, 0.1823], ["S", "4a", 0.235, 0.3482, 0.7934], ["S", "4a", 0.2614, 0.0221, 0.1911], ["S", "4a", 0.3274, 0.2358, 0.4947], ["S", "4a", 0.3332, 0.3625, 0.1655]], "relaxed_in": "r²SCAN+rVV10", "starting_structure": "a guess, made by putting other elements into another crystal's structure, and relaxing or resizing it with learned potentials"}, "values": {"sites": {"Ba": {"Vzz_1e21_V_per_m2": 6.27, "asymmetry": 0.39, "isotope": "137Ba", "quadrupole_coupling_size_MHz": 35.8, "highest_NQR_line_MHz": 18.3}, "Ce1": {"Vzz_1e21_V_per_m2": null}, "Ce2": {"Vzz_1e21_V_per_m2": null}, "Si1": {"Vzz_1e21_V_per_m2": -1.08, "asymmetry": 0.99}, "Si2": {"Vzz_1e21_V_per_m2": -1.36, "asymmetry": 0.32}, "S1": {"Vzz_1e21_V_per_m2": 9.74, "asymmetry": 0.42, "Vzz_axis": "towards a neighbouring Si", "isotope": "33S", "quadrupole_coupling_size_MHz": 16.3, "highest_NQR_line_MHz": 8.4}, "S2": {"Vzz_1e21_V_per_m2": 8.53, "asymmetry": 0.31, "Vzz_axis": "towards a neighbouring Si", "isotope": "33S", "quadrupole_coupling_size_MHz": 14.3, "highest_NQR_line_MHz": 7.27}, "S3": {"Vzz_1e21_V_per_m2": 10.2, "asymmetry": 0.44, "Vzz_axis": "towards a neighbouring Si", "isotope": "33S", "quadrupole_coupling_size_MHz": 17.2, "highest_NQR_line_MHz": 8.85}, "S4": {"Vzz_1e21_V_per_m2": 9.23, "asymmetry": 0.25, "Vzz_axis": "towards a neighbouring Si", "isotope": "33S", "quadrupole_coupling_size_MHz": 15.5, "highest_NQR_line_MHz": 7.82}, "S5": {"Vzz_1e21_V_per_m2": 8.98, "asymmetry": 0.27, "Vzz_axis": "towards a neighbouring Si", "isotope": "33S", "quadrupole_coupling_size_MHz": 15.1, "highest_NQR_line_MHz": 7.63}, "S6": {"Vzz_1e21_V_per_m2": 9.75, "asymmetry": 0.31, "Vzz_axis": "towards a neighbouring Si", "isotope": "33S", "quadrupole_coupling_size_MHz": 16.4, "highest_NQR_line_MHz": 8.31}, "S7": {"Vzz_1e21_V_per_m2": 8.44, "asymmetry": 0.32, "Vzz_axis": "towards a neighbouring Si", "isotope": "33S", "quadrupole_coupling_size_MHz": 14.2, "highest_NQR_line_MHz": 7.2}, "S8": {"Vzz_1e21_V_per_m2": 9.56, "asymmetry": 0.24, "Vzz_axis": "towards a neighbouring Si", "isotope": "33S", "quadrupole_coupling_size_MHz": 16.0, "highest_NQR_line_MHz": 8.1}}}, "ground_state": {"method": "r²SCAN+rVV10", "program": "dft", "energy_above_hull_meV_per_atom": 0, "magnetic_order": "ferromagnetic", "kind_of_order_is_decided_in_this_method": false}, "notes_on_the_results": {"notes": ["In 10²¹ V/m², Vzz comes out as −9.19 (asymmetry 0.47) at Ce1 and −9.29 (asymmetry 0.92) at Ce2. That isn't given as a value, since the f shell may be partly filled, and this calculation can't be relied on for which of its orbitals are filled.", "By Löwdin's projections, S1's p orbital along the axis of Vzz holds 1.37 electrons, and the two across it 1.65 each on average; S3's p orbital along the axis of Vzz holds 1.37 electrons, and the two across it 1.67 each on average; S6's p orbital along the axis of Vzz holds 1.38 electrons, and the two across it 1.64 each on average. These counts move charge from anions to cations, so they compare only between sites with like neighbours, and to about 0.03 electron. In our tests such counts followed large changes of a gradient, but not always those of about 10%.", "Where the asymmetry is near 1, Vzz's sign and axis say little.", "The remaining notes are on the crystal's structure and ground state.", "The magnetic order is undecided, since the lowest states are too close to rank with confidence.", "Beside the open 4f shell of trivalent Ce, the gap in r²SCAN+rVV10 usually opens at the 4f levels, and one of this size was typically a third of HSE06's in our tests."]}, "run_times": {"this_property": ["r²SCAN+rVV10 single point with electric field gradients (26 atoms, 60 k-points, spin-polarised): 11 min on 16 vCPUs (Intel Xeon).", "r²SCAN+rVV10 single point (26 atoms, 60 k-points, spin-polarised): 13 min on 16 vCPUs (Intel Xeon).", "Together these used 6.4 vCPU-hours."]}}